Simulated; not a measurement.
{"formula": "PtCu7Zn4", "space_group": "P-1", "property": "electric field gradients and quadrupole couplings", "method": {"name": "r²SCAN", "program": "dft", "known_error": "These runs use's own PAW data, which differ from the ground state's."}, "notes": ["The gradients are for atoms at rest. Vzz is the tensor's principal value of largest size. A coupling is the size of eQVzz/h, for the isotope's tabulated quadrupole moment Q (Stone, IAEA, INDC(NDS)-0833, 2021). A site's number counts its element's sites in the structure's order.", "Spin–orbit coupling is left out, which can move the gradients at and beside Pt. In our tests it moved some heavy elements' by next to nothing, and Bi's in Bi₂Se₃ by over half.", "We haven't compared a gradient at Pt with measurement, so the known error doesn't cover it."], "caution": "Some of these results are doubtful; see the notes after them.", "structure": {"cell": {"a": 4.515, "b": 5.217, "c": 6.887, "alpha": 101.2, "beta": 109.27, "gamma": 89.85}, "sites": [["Pt", "1a", 0, 0, 0], ["Cu", "1c", 0, 0.5, 0], ["Cu", "2i", 0.1713, 0.9138, 0.6641], ["Cu", "2i", 0.3346, 0.3377, 0.3375], ["Cu", "2i", 0.4986, 0.254, 0.0016], ["Zn", "2i", 0.1724, 0.4217, 0.6726], ["Zn", "2i", 0.3294, 0.8358, 0.3319]], "relaxed_in": "r²SCAN", "starting_structure": "a calculated one from the Alexandria database"}, "values": {"sites": {"Pt": {"Vzz_1e21_V_per_m2": 4.12, "asymmetry": 0.95, "Vzz_axis": "at 24° to its shortest bond (to Zn)"}, "Cu1": {"Vzz_1e21_V_per_m2": -4.13, "asymmetry": 0.57, "isotope": "63Cu", "quadrupole_coupling_size_MHz": 22.0, "highest_NQR_line_MHz": 11.6}, "Cu2": {"Vzz_1e21_V_per_m2": -2.3, "asymmetry": 0.74, "isotope": "63Cu", "quadrupole_coupling_size_MHz": 12.2, "highest_NQR_line_MHz": 6.65}, "Cu3": {"Vzz_1e21_V_per_m2": -2.76, "asymmetry": 0.31, "isotope": "63Cu", "quadrupole_coupling_size_MHz": 14.7, "highest_NQR_line_MHz": 7.44}, "Cu4": {"Vzz_1e21_V_per_m2": 2.9, "asymmetry": 0.88, "isotope": "63Cu", "quadrupole_coupling_size_MHz": 15.4, "highest_NQR_line_MHz": 8.66}, "Zn1": {"Vzz_1e21_V_per_m2": -0.76, "asymmetry": 0.66, "isotope": "67Zn", "quadrupole_coupling_size_MHz": 2.24, "highest_NQR_line_MHz": 0.626}, "Zn2": {"Vzz_1e21_V_per_m2": -2.91, "asymmetry": 0.12, "isotope": "67Zn", "quadrupole_coupling_size_MHz": 8.59, "highest_NQR_line_MHz": 2.57}}}, "ground_state": {"method": "r²SCAN", "program": "dft", "energy_above_hull_meV_per_atom": 52, "magnetic_order": "none"}, "notes_on_the_results": {"notes": ["At Pt, a coarser mesh of k-points changes the gradient by 10%.", "By Löwdin's projections in the DFT code, Pt's d orbitals hold 9.32 electrons, and dxy + dx²−y² − (dxz + dyz)/2 − dz² is +0.01, with z along the axis of Vzz. These counts move charge from anions to cations, so they compare only between sites with like neighbours, and to about 0.03 electron. A positive imbalance makes Vzz more positive, but uneven p orbitals, which aren't counted, often outweigh it.", "The gradient at Pt is what is left of large parts that cancel.", "At Cu1, Cu2, Cu3, Cu4, Zn1 and Zn2, a coarser mesh of k-points may change the gradient by up to a quarter, or by 0.04 × 10²¹ V/m² where it is small.", "Where the asymmetry is near 1, Vzz's sign and axis say little."]}, "run_times": {"this_property": ["r²SCAN single point with electric field gradients (12 atoms, 1,152 k-points): 1.9 min on 16 vCPUs (Intel Xeon).", "r²SCAN single point with electric field gradients on a coarser k-mesh as a check (12 atoms, 630 k-points): 28 s on 16 vCPUs (Intel Xeon).", "r²SCAN single point (12 atoms, 630 k-points): 35 s on 16 vCPUs (AMD EPYC).", "Together these used 47 vCPU-minutes."]}}